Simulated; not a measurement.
{"formula": "PbSO4", "space_group": "Pnma", "property": "surface energy and band edges", "of": {"face": "(0 0 1)", "termination": "2 O, with S at 0.86 Å beneath it as cut"}, "method": {"name": "r²SCAN on a slab, with HSE06 for the band edges that are marked so", "program": "dft", "known_error": "In our tests on ten faces, ionisation energies were on average 0.4 eV off in HSE06 and 0.8 in r²SCAN, and up to 1.1 and 1.7 too low (MgO), and seven faces' affinities 0.3 and 0.4 eV off on average, and up to 0.9 and 1.2; the surface energy is untested."}, "notes": ["The cut isn't flat, but goes round some atoms.", "The cut breaks 21.8 Pb–O (2.59 to 2.96 Å) bonds per nm², for the two new faces together.", "The slab is bare and stoichiometric. A learned potential (PET-OMat) chose its cut and starting positions, from which r²SCAN relaxed it, with its middle held. A reconstruction may have been missed.", "The remaining notes are on the crystal's structure and ground state.", "The gap in r²SCAN is typically 20 to 30% too narrow, by our tests.", "With spin–orbit coupling a gap in r²SCAN is usually too narrow, so it needn't be nearer the real one than the gap without."], "values": {"surface_energy_J_per_m2": 0.4, "ionisation_energy_eV": 7.46, "electron_affinity_eV": 2.76, "ionisation_energy_hse06_eV": 8.12, "electron_affinity_hse06_eV": 2.53, "gap_at_face_eV": 4.69, "tensile_surface_stress_averaged_over_directions_N_per_m": -0.1, "outer_atoms_move_out_from_slab_middle_A": {"O": 0.0}}, "structure": {"cell": {"a": 8.456, "b": 5.417, "c": 6.983}, "sites": [["Pb", "4c", 0.1914, 0.25, 0.1696], ["S", "4c", 0.065, 0.25, 0.6822], ["O", "4c", 0.1957, 0.25, 0.5408], ["O", "4c", 0.4087, 0.25, 0.9081], ["O", "8d", 0.0815, 0.0264, 0.806]], "relaxed_in": "r²SCAN", "starting_structure": "a measured one from the Crystallography Open Database", "slab": {"atoms": 72, "thickness_A": 20.9, "surface_cell": {"a": 5.42, "b": 8.46, "gamma": 90.0}}}, "ground_state": {"method": "r²SCAN", "program": "dft", "energy_above_hull_meV_per_atom": 0, "magnetic_order": "none"}, "notes_on_the_results": {"notes": ["The values leave out spin–orbit coupling, which takes the crystal's gap from 4.69 to 4.14 eV, and can move both band edges.", "Another cut of this face gives 0.34 J/m²."]}, "run_times": {"this_property": ["The learned potential PET-OMat, first guess at the structure, which DFT may not use (24 atoms): 17 s on 4 vCPUs (AMD EPYC).", "The learned potential PET-OMat, screening and relaxations of candidate slabs, 4 runs: from 4.8 min (at most 128 atoms, 1 face) to 17 min (at most 128 atoms, 12 faces) on 16 vCPUs, summing to 35 min.", "r²SCAN relaxation in a fixed cell, 4 runs (6 k-points, cell with vacuum): from 42 s (72 atoms, 7 steps) to 93 s (144 atoms, 10 steps) on 16 vCPUs, summing to 3.9 min.", "r²SCAN relaxation in a fixed cell, 4 runs (6 k-points, cell with vacuum): from 51 s (72 atoms, 7 steps) to 2.1 min (48 atoms, 8 steps) on 4 vCPUs, summing to 5.0 min.", "r²SCAN single point, 6 runs (cell with vacuum): from 14 s (48 atoms, 6 k-points) to 77 s (144 atoms, 6 k-points) on 16 vCPUs, summing to 3.5 min.", "r²SCAN single point, 9 runs: from 9 s (24 atoms, 48 k-points) to 83 s (48 atoms, 12 k-points, cell with vacuum) on 4 vCPUs, summing to 5.3 min.", "r²SCAN single point with band energies, 4 runs (cell with vacuum): from 56 s (72 atoms, 8 k-points, bands at 18 k-points) to 2.0 min (72 atoms, 12 k-points, bands at 22 k-points) on 16 vCPUs, summing to 6.3 min.", "r²SCAN single point with band energies (24 atoms, 24 k-points, bands at 1 k-point): 11 s on 4 vCPUs (Intel Xeon 6975P-C).", "HSE06 single point with band energies (24 atoms, 24 k-points, bands at 3 k-points): 14 s on 16 vCPUs (AMD EPYC).", "HSE06 single point, 4 runs (cell with vacuum): from 31 s to 2.1 min (both of those: 48 atoms, 6 k-points) on 16 vCPUs, summing to 5.7 min.", "Together these used 15 vCPU-hours.", "These runs were for 4 cuts of its faces together."]}}